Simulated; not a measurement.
{"material": "amorphous SiO₂/largely crystalline HfO₂ with an oxide layer of 75% Ti and 25% Sn", "family": "dipole layers between amorphous silica and largely crystalline hafnia", "design": {"dopant": "Sn", "codopant": "Ti", "share": 75}, "added_cations_1e14_per_cm2": {"Sn": 1.81, "Ti": 5.44}, "method": "Learned potentials made this structure. NEP89 quenched the two films, and PET-MAD relaxed them, and then, with every mass set to 25 u, melted the middle of the stack at 5000 K, held it at 3200 K for 4.5 ps, cooled it to 1400 K in 9 ps and then to 100 K, and relaxed it. r²SCAN at 500 eV (PAW, Γ point, dipole correction) then relaxed it for up to 12 steps, towards 0.12 eV/Å. Atoms tagged 0 stayed where the potentials put them, and those tagged 2 moved as one body. The undoped stacks' and crystalline oxides' values were calculated beforehand in the DFT code, with the same PAW files. A threshold shift is the vacuum step of a blank, which is the same stack with a layer of HfO₂, less this stack's.", "check_against_measurements": "This method missed its check: for six elements, differences between mean shifts were 0.32 V off, where 0.25 was allowed and predicting no change gives 0.44. That supports a large change's direction, and not its size. The other quantities are unchecked. No measured shift was compared for Sn. Measured with Ti alone, in other stacks: about +0.25 V for 1 nm of its oxide (Maeng et al., Applied Physics Letters 96, 082905, 2010).", "limits": "There is no silicon channel, gate metal or fixed charge, and the layer was put at the interface by hand. The potentials have no explicit long-range electrostatics. PET-MAD's energies favour large dipoles more than r²SCAN's do, so it probably exaggerates differences between layers. The slab's free faces can set its gap. The melt's height is fixed by an assumed volume for each oxide, which the added thickness mostly repeats.", "note": "This is one small glass. Its step scatters from glass to glass by 0.6 to 1.2 V, depending on the layer, so only the mean of many is a prediction. A state's shares are as the DFT code divides it among the atoms, and another division would give other shares.", "zero_of_the_shifts": "The blank only adds HfO₂ to HfO₂, which should shift nothing, yet its vacuum step lies 0.26 ± 0.05 V from that of the stack with no layer, for an unknown cause. So the zero of these shifts is unsure by about that much, and those from the blank were mostly more negative than the measured ones. This layer's mean shift is negative from the blank and positive from the stack with no layer, so the calculation doesn't show which way it moves a threshold.", "threshold_shift_of_all_cells_V": {"mean": -0.15, "standard_error": 0.065, "cells": 123, "mean_from_the_stack_with_no_layer": 0.126}, "r2SCAN": {"vacuum_step_hafnia_less_silica_eV": -1.16, "slab_gap_eV": 2.203, "highest_filled_state_shares": {"O": 0.92, "Si": 0.08, "Hf": 0.0, "Sn": 0.0, "Ti": 0.0}, "lowest_empty_state_shares": {"O": 0.22, "Si": 0.01, "Hf": 0.0, "Sn": 0.01, "Ti": 0.75}, "threshold_shift_V": 0.144, "largest_force_left_eV_per_angstrom": 0.107, "dopants": {"Sn": {"effective_coordination_number": 4.92, "oxygen_bond_angstrom": 2.012, "share_of_its_oxygens_on_Si": 0.0, "share_of_its_oxygens_on_Hf": 0.78}, "Ti": {"effective_coordination_number": 4.48, "oxygen_bond_angstrom": 1.873, "share_of_its_oxygens_on_Si": 0.26, "share_of_its_oxygens_on_Hf": 0.61}}, "Si_O_Si_bridges": 42, "oxygens_on_one_Si": 11, "O_O_bonds": 0}, "structure_from_the_learned_potentials": {"cell_angstrom": [10.5, 10.5, 29.0], "elements": "O Si O O O Si Si Si Si O O Si O O O O Si O O O O O O Si O Si O O O O O Si O O O O Si O O Si O O Si O Si Si O O O Si Si Si Si O Si Si O Si O O O Si Si O O O O O O O O O O Hf O O O Hf Hf Hf O O O Hf O O O O Hf Hf Hf Hf O Hf Hf O O O O O Hf Hf O O O Hf Hf Hf O O O O O O O Hf O O O O O O O Hf O O Hf Hf Hf O O Hf O O O O Hf O O O O O O Hf O O Sn O Ti O Ti O O Sn Ti O Ti O O O O Ti Ti O O O O O", "tags": "100111011111110000011000110101110111101010111000010100011101000001110001222211122121211111112122112221212221222211121112211212122111221122112212111111111111111111111111", "positions_angstrom": [[4.736, 9.774, 12.038], [4.524, 10.298, 5.777], [1.972, 4.996, 6.323], [3.29, 10.438, 9.81], [4.729, 5.702, 10.251], [0.511, 0.751, 13.808], [3.104, 3.962, 6.893], [0.911, 8.671, 12.159], [6.009, 9.589, 11.057], [2.432, 9.068, 11.928], [8.946, 8.239, 13.659], [2.325, 6.422, 13.558], [1.981, 1.012, 14.37], [7.418, 4.564, 10.723], [4.598, 0.019, 7.415], [3.506, 0.895, 5.114], [0.924, 6.164, 6.788], [7.426, 4.479, 6.17], [9.435, 8.549, 8.487], [2.861, 6.302, 12.026], [6.657, 0.572, 11.131], [1.912, 10.171, 6.718], [0.801, 6.593, 8.357], [9.848, 1.529, 6.121], [1.011, 7.478, 13.362], [8.68, 5.47, 11.238], [3.828, 8.836, 5.553], [7.42, 2.278, 9.383], [4.62, 3.964, 6.226], [5.273, 1.713, 16.778], [5.105, 6.556, 7.622], [10.268, 7.444, 9.364], [3.237, 8.404, 8.071], [0.92, 6.752, 16.001], [8.02, 6.237, 12.455], [7.105, 8.558, 11.631], [3.304, 10.322, 11.436], [7.57, 10.186, 7.37], [9.841, 4.427, 11.752], [2.565, 8.672, 6.597], [3.315, 6.784, 18.201], [9.697, 3.078, 6.528], [9.48, 3.038, 12.502], [0.249, 10.051, 12.752], [7.631, 7.736, 12.926], [2.15, 1.126, 5.997], [9.974, 0.565, 7.434], [9.91, 5.659, 6.404], [6.497, 2.114, 6.757], [4.595, 5.561, 8.651], [7.138, 0.727, 6.187], [7.946, 1.221, 10.478], [8.919, 4.444, 6.876], [8.658, 4.427, 8.494], [4.135, 9.626, 8.7], [7.408, 3.865, 9.305], [5.481, 9.185, 9.568], [4.029, 5.244, 11.624], [6.092, 4.233, 8.372], [3.495, 3.916, 18.311], [2.488, 2.455, 6.892], [8.942, 10.105, 8.252], [6.124, 3.7, 6.829], [1.508, 7.546, 6.114], [8.492, 1.073, 5.342], [9.236, 6.408, 10.07], [8.821, 0.1, 9.764], [0.373, 8.178, 10.71], [3.309, 4.565, 8.358], [6.03, 0.002, 5.241], [0.724, 1.404, 5.264], [0.342, 2.32, 13.109], [3.489, 2.671, 22.068], [5.239, 3.788, 22.35], [10.492, 5.198, 21.868], [5.232, 5.159, 23.818], [6.288, 7.508, 13.871], [7.041, 0.142, 19.849], [6.915, 5.336, 19.677], [6.992, 1.205, 23.459], [6.99, 10.448, 21.877], [8.765, 4.55, 20.139], [1.738, 10.409, 23.831], [1.67, 7.999, 18.697], [6.986, 7.922, 22.06], [5.213, 9.284, 20.238], [1.892, 4.911, 14.087], [8.657, 9.265, 20.129], [0.813, 4.687, 16.0], [3.432, 0.156, 19.719], [0.104, 5.311, 19.749], [3.33, 1.471, 15.924], [3.477, 5.199, 21.868], [2.634, 2.797, 13.131], [8.743, 3.787, 22.352], [8.736, 5.162, 23.82], [1.728, 3.959, 20.196], [5.231, 4.028, 20.249], [8.744, 10.409, 23.829], [5.24, 10.41, 23.832], [5.237, 9.04, 22.36], [3.44, 5.413, 19.734], [3.486, 10.447, 21.876], [8.614, 1.317, 19.868], [10.492, 2.672, 22.07], [3.483, 6.45, 23.453], [1.74, 3.789, 22.356], [10.414, 0.365, 19.718], [10.491, 10.449, 21.872], [10.485, 7.923, 22.063], [5.243, 2.352, 23.879], [1.732, 7.602, 23.883], [7.271, 7.076, 18.678], [10.168, 6.997, 18.735], [5.32, 1.291, 19.612], [3.491, 1.202, 23.459], [3.708, 9.97, 15.62], [0.173, 9.436, 18.27], [5.157, 6.509, 19.889], [1.742, 2.352, 23.886], [5.237, 7.599, 23.881], [7.778, 2.138, 16.011], [1.704, 1.382, 19.984], [6.984, 6.452, 23.448], [1.742, 6.562, 20.139], [6.982, 5.198, 21.864], [5.101, 7.976, 18.476], [8.737, 9.04, 22.356], [10.491, 1.201, 23.46], [9.782, 3.344, 16.102], [1.946, 2.969, 16.336], [8.776, 8.387, 18.184], [6.993, 2.673, 22.065], [8.733, 7.602, 23.88], [8.574, 0.113, 17.317], [1.775, 9.299, 20.262], [1.735, 9.04, 22.356], [3.485, 7.923, 22.069], [10.024, 0.619, 15.054], [6.71, 4.135, 18.1], [1.736, 5.16, 23.83], [8.741, 2.352, 23.886], [9.43, 5.426, 15.032], [10.485, 6.454, 23.453], [8.919, 1.936, 11.507], [6.512, 9.609, 18.06], [6.76, 0.405, 16.445], [3.376, 3.796, 11.603], [8.108, 3.886, 15.281], [0.777, 4.515, 18.008], [4.84, 8.769, 15.024], [6.287, 9.92, 14.862], [3.089, 1.412, 18.023], [5.215, 2.913, 18.452], [5.408, 6.01, 14.436], [2.836, 1.233, 11.961], [9.582, 1.512, 16.58], [5.279, 7.71, 16.387], [3.622, 6.973, 14.43], [4.01, 2.649, 14.447], [0.182, 1.736, 18.067], [9.873, 7.211, 15.044], [1.812, 2.764, 18.514], [6.562, 4.911, 15.275], [5.116, 5.248, 12.861], [3.407, 9.233, 18.331], [8.856, 7.915, 16.278], [8.346, 3.308, 13.603]]}, "structure_after_r2SCAN": {"cell_angstrom": [10.5, 10.5, 29.0], "elements": "O Si O O O Si Si Si Si O O Si O O O O Si O O O O O O Si O Si O O O O O Si O O O O Si O O Si O O Si O Si Si O O O Si Si Si Si O Si Si O Si O O O Si Si O O O O O O O O O O Hf O O O Hf Hf Hf O O O Hf O O O O Hf Hf Hf Hf O Hf Hf O O O O O Hf Hf O O O Hf Hf Hf O O O O O O O Hf O O O O O O O Hf O O Hf Hf Hf O O Hf O O O O Hf O O O O O O Hf O O Sn O Ti O Ti O O Sn Ti O Ti O O O O Ti Ti O O O O O", "tags": "100111011111110000011000110101110111101010111000010100011101000001110001222211122121211111112122112221212221222211121112211212122111221122112212111111111111111111111111", "positions_angstrom": [[4.652, 9.868, 12.028], [4.524, 10.298, 5.777], [1.972, 4.996, 6.323], [3.264, 10.463, 9.789], [4.627, 5.748, 10.266], [0.318, 0.827, 13.842], [3.104, 3.962, 6.893], [0.813, 8.773, 12.162], [5.926, 9.642, 11.063], [2.331, 9.19, 11.95], [8.796, 8.338, 13.684], [2.163, 6.528, 13.555], [1.782, 1.084, 14.416], [7.365, 4.616, 10.703], [4.598, 0.019, 7.415], [3.506, 0.895, 5.114], [0.924, 6.164, 6.788], [7.426, 4.479, 6.17], [9.435, 8.549, 8.487], [2.716, 6.392, 12.026], [6.598, 0.607, 11.082], [1.912, 10.171, 6.718], [0.801, 6.593, 8.357], [9.848, 1.529, 6.121], [0.885, 7.601, 13.366], [8.599, 5.541, 11.249], [3.828, 8.836, 5.553], [7.427, 2.298, 9.36], [4.62, 3.964, 6.226], [4.982, 1.931, 16.843], [5.116, 6.563, 7.654], [10.261, 7.454, 9.371], [3.237, 8.404, 8.071], [0.673, 6.919, 16.066], [7.908, 6.318, 12.447], [6.992, 8.61, 11.662], [3.225, 10.41, 11.42], [7.57, 10.186, 7.37], [9.736, 4.488, 11.793], [2.565, 8.672, 6.597], [2.969, 7.006, 18.246], [9.697, 3.078, 6.528], [9.316, 3.107, 12.526], [0.113, 10.144, 12.75], [7.493, 7.798, 12.959], [2.15, 1.126, 5.997], [9.974, 0.565, 7.434], [9.91, 5.659, 6.404], [6.497, 2.114, 6.757], [4.581, 5.566, 8.666], [7.138, 0.727, 6.187], [7.912, 1.237, 10.462], [8.919, 4.444, 6.876], [8.658, 4.427, 8.494], [4.135, 9.626, 8.7], [7.403, 3.883, 9.302], [5.448, 9.181, 9.579], [3.89, 5.335, 11.637], [6.092, 4.233, 8.372], [3.128, 4.135, 18.357], [2.488, 2.455, 6.892], [8.942, 10.105, 8.252], [6.124, 3.7, 6.829], [1.508, 7.546, 6.114], [8.492, 1.073, 5.342], [9.213, 6.438, 10.079], [8.809, 0.12, 9.762], [0.336, 8.228, 10.708], [3.309, 4.565, 8.358], [6.03, 0.002, 5.241], [0.724, 1.404, 5.264], [0.176, 2.402, 13.151], [3.104, 2.929, 22.116], [4.854, 4.045, 22.398], [10.107, 5.456, 21.916], [4.847, 5.416, 23.866], [6.164, 7.605, 13.93], [6.675, 0.393, 19.91], [6.551, 5.578, 19.729], [6.606, 1.462, 23.507], [6.604, 10.706, 21.925], [8.392, 4.786, 20.189], [1.352, 10.666, 23.879], [1.31, 8.218, 18.751], [6.601, 8.18, 22.108], [4.835, 9.53, 20.28], [1.678, 5.053, 14.114], [8.302, 9.513, 20.167], [0.555, 4.843, 16.026], [3.073, 0.376, 19.771], [-0.271, 5.529, 19.778], [3.055, 1.649, 15.985], [3.092, 5.456, 21.916], [2.431, 2.874, 13.12], [8.357, 4.044, 22.4], [8.35, 5.419, 23.867], [1.348, 4.19, 20.231], [4.848, 4.274, 20.294], [8.359, 10.667, 23.877], [4.854, 10.667, 23.88], [4.851, 9.297, 22.407], [3.078, 5.644, 19.779], [3.101, 10.705, 21.923], [8.251, 1.556, 19.884], [10.106, 2.929, 22.118], [3.097, 6.708, 23.501], [1.354, 4.047, 22.404], [10.042, 0.582, 19.763], [10.105, 10.707, 21.919], [10.1, 8.181, 22.111], [4.858, 2.609, 23.927], [1.346, 7.86, 23.931], [6.914, 7.321, 18.746], [9.801, 7.216, 18.779], [4.958, 1.54, 19.681], [3.105, 1.46, 23.507], [3.535, 10.152, 15.693], [-0.171, 9.656, 18.316], [4.792, 6.749, 19.944], [1.356, 2.609, 23.934], [4.852, 7.857, 23.929], [7.52, 2.314, 16.044], [1.334, 1.622, 20.02], [6.599, 6.71, 23.496], [1.369, 6.781, 20.17], [6.596, 5.455, 21.912], [4.746, 8.205, 18.532], [8.352, 9.297, 22.403], [10.106, 1.458, 23.507], [9.566, 3.445, 15.991], [1.656, 3.135, 16.366], [8.422, 8.611, 18.222], [6.608, 2.93, 22.113], [8.347, 7.859, 23.928], [8.274, 0.27, 17.307], [1.399, 9.544, 20.306], [1.35, 9.297, 22.404], [3.099, 8.18, 22.117], [9.792, 0.708, 15.058], [6.333, 4.376, 18.156], [1.35, 5.417, 23.878], [8.355, 2.61, 23.934], [9.172, 5.604, 15.085], [10.1, 6.711, 23.501], [8.82, 1.974, 11.533], [6.169, 9.859, 18.113], [6.458, 0.619, 16.491], [3.213, 3.898, 11.642], [7.898, 4.024, 15.249], [0.39, 4.688, 18.026], [4.633, 8.936, 15.075], [6.08, 10.079, 14.914], [2.769, 1.629, 18.081], [4.854, 3.147, 18.509], [5.223, 6.128, 14.45], [2.749, 1.316, 11.963], [9.323, 1.648, 16.572], [5.014, 7.902, 16.457], [3.456, 7.08, 14.433], [3.74, 2.812, 14.501], [-0.171, 1.939, 18.093], [9.628, 7.385, 15.143], [1.452, 2.973, 18.567], [6.337, 5.024, 15.31], [4.982, 5.368, 12.862], [3.049, 9.46, 18.382], [8.546, 8.061, 16.332], [8.144, 3.414, 13.576]]}, "run_times": ["melt and quench of 2 cells with the learned potential PET-MAD, 64 runs (168 atoms): 2,200 to 5,316 s each on 4 vCPUs (AMD EPYC, Intel Xeon).", "r²SCAN relaxation, 128 runs (168 atoms): 105 to 1,274 s each on 16 vCPUs (AMD EPYC, Intel Xeon).", "HSE06 single point, 4 runs (168 atoms): 670 to 1,073 s each on 16 vCPUs (AMD EPYC, Intel Xeon)."]}